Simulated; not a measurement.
{"step": "Mo(PF3)4* → Mo(PF3)3* + PF3*", "face": "Mo₃Si(110)", "about": "Part of a network of reactions for the thermal atomic layer deposition of Mo3Si on itself. The slab was cut from the crystal at rev-vdW-DF2's lattice (a = 4.891 Å), and is 6.7 Å thick, with its lowest 44% of atoms held and Si outermost. In rev-vdW-DF2 it had the lowest surface energy of 15 endings of 5 low-index faces that aren't polar, each in its smallest cell, at chemical potentials midway between those of the film's equilibria with its two neighbouring solids. In rev-vdW-DF2's tests of this slab with Cl, CO and an adatom, a finer k-mesh than the energies' moved an energy of adsorption by up to 0.008 eV (0.5%), a wider cell (where the site was the same) by 0.005 eV (0.3%), and more held layers by 0.05 eV (3.1%), where the percentages are of those energies' mean size.", "method": "Plane-wave PAW DFT in our DFT code. rev-vdW-DF2 made the structures and vibrations, from starts that learned potentials proposed, and r²SCAN+rVV10, optB88-vdW and RPBE are single points on those structures. optB88-vdW is close kin to rev-vdW-DF2, so their agreement shows little, and RPBE has no dispersion, so it binds large fragments too weakly. A star marks what is adsorbed. Each fragment is alone in its cell on a clean face, where a film that grows is crowded and rough. Energies are electronic, with no zero-point energy unless they say so. The slab is Mo72Si36, with its lowest 48 atoms held, in a cell of 2.03 nm² by 25 Å, with a dipole correction. Its k-mesh is 2×2 shifted for structures and 2×2 shifted for energies, which are extrapolated from a Gaussian smearing of 0.2 eV. Each energy had a search for lower electronic states. rev-vdW-DF2's also tested for a magnet, and the other methods have spin only where it found one. Wavenumbers are with the slab held still, so by the reduced mass the stretch of a bond to one of its atoms is too low, by up to about half where that atom is much the lighter. Reactants and products are each at their lowest found, and apart, from runs that aren't among those timed here. Atoms count as bonded within 1.22 times the sum of their covalent radii plus 0.1 Å, and hollows of different stacking aren't told apart.", "search": "The learned potential PET-MAD began 18 scans and 40 guesses with the bonds half made, and refined the lowest, which it also tried at 24 other places. Another learned potential climbed from 32 copies of the lowest tops. DFT tried 3 of the lowest paths, and a lower one may exist. Moves between sites and conformers are taken to be faster than the step. One calculator jumped between all these structures, which is the likely cause of any warning on its trajectory's energy.", "known_errors": ["Against 15 barriers of small molecules on Ru, Rh, Ir and NiAl, derived from measurements (three are those of functionals that match molecular beams, one of them RPBE), the mean absolute error was 0.41 eV (46% of the mean size) in rev-vdW-DF2, 0.50 (55%) in r²SCAN+rVV10, 0.35 (39%) in optB88-vdW and 0.16 (18%) in RPBE. On average rev-vdW-DF2 put the 7 from the gas 0.56 eV (77%) too low, the 5 splittings on the surface 0.29 eV (31%) too low and the 3 recombinations 0.28 eV (22%) too high. In rev-vdW-DF2, 29 differences between them of over 0.2 eV (0.87 on average) were 58% off, and 86% had the right sign. So rev-vdW-DF2 missed our pass mark (0.2 eV and 25%, with differences under 50% off and 85% right in sign). RPBE met it. Trends between faces are barely tested. No measured case had a halogen, a precursor or a large ligand, or was on Mo or a silicide.", "In all 26 whole reactions that were checked against tabulated enthalpies (of metal halides, carbonyls and RuO₄), all four methods put the way from the gaseous precursor to the film too far uphill, by a mean 1.6 to 1.9 eV a molecule (47% to 57% of the mean size). Their spread doesn't show this error, and how it's shared among the steps is unknown.", "A random 162 steps were searched again on PET-MAD alone, about three times as hard and from another seed. In rev-vdW-DF2 its top was over 0.1 eV lower (about 14% of a typical barrier) in 24, and that much higher in 11. Only 10 of the lower ones were converged saddles that lead to the products, and those were at most 0.5 eV lower.", "As a test of the program alone, VASP made r²SCAN+rVV10 single points on the same structures for 1099 steps of smaller fragments without spin. Its barriers differed from our DFT code's by a mean 0.004 eV (0.6% of their mean size), and by at most 0.03."], "outcome": "The top is a saddle that was converged on DFT's forces, with a negative curvature along its mode. DFT relaxations from its two sides gave the structures before and after it. Those could stop at 0.05 eV/Å, so either may be a shelf and no true minimum.", "top_above_the_reactants_eV": {"rev-vdW-DF2": 0.91, "r²SCAN+rVV10": 1.13, "optB88-vdW": 0.83, "RPBE": 0.76, "range": "0.37 eV, 41% of their mean size (0.30 eV without RPBE)"}, "reaction_energy_eV": {"rev-vdW-DF2": -1.24, "r²SCAN+rVV10": -1.21, "optB88-vdW": -1.15, "RPBE": -1.11, "range": "0.13 eV, 11% of their mean size (0.09 eV without RPBE)", "signs": "agree"}, "rates": {"about": "By transition-state theory, at kT/h over the highest in free energy of the top and the two sides, with no tunnelling, diffusion or count of equivalent paths. Where two fragments meet, a constant is per site, and is to be multiplied by both coverages. The adsorbate's atoms vibrate harmonically on a rigid slab, with imaginary modes and those under 50 cm⁻¹ raised to that, which understates the entropy of what is loosely bound.", "°C": [200, 300, 400], "forward": {"rev-vdW-DF2_zero_point_change_to_the_top_eV": -0.06, "rev-vdW-DF2_prefactor_over_the_top_at_300_°C_per_s": "1.7e+14", "log10_rate_constant_per_s": {"rev-vdW-DF2": [5.1, 6.8, 8.0], "r²SCAN+rVV10": [2.8, 4.8, 6.3], "optB88-vdW": [5.9, 7.5, 8.5], "RPBE": [6.7, 8.1, 9.0], "range": [3.9, 3.3, 2.7], "range_without_RPBE": [3.1, 2.7, 2.2]}}, "backward": {"rev-vdW-DF2_zero_point_change_to_the_top_eV": -0.04, "rev-vdW-DF2_prefactor_over_the_top_at_300_°C_per_s": "3.0e+13", "log10_rate_constant_per_s": {"rev-vdW-DF2": [-9.1, -5.1, -2.3], "r²SCAN+rVV10": [-11.1, -6.8, -3.7], "optB88-vdW": [-7.3, -3.6, -1.0], "RPBE": [-6.1, -2.6, -0.2], "range": [5.0, 4.2, 3.5], "range_without_RPBE": [3.8, 3.2, 2.7]}}}, "in_rev-vdW-DF2": {"apart": {"Mo(PF3)4*": "Mo to 2 Mo and 2 Si", "Mo(PF3)3*": "Mo to 3 Mo and 3 Si", "PF3*": "P to 1 Mo"}, "along_the_path": {"before": {"eV_against_the_top_on_the_structures_mesh": -0.84, "parting_Mo1–P15_Å": 2.37, "bonded": "Mo to 2 Mo and 2 Si"}, "top": {"eV_against_the_top_on_the_structures_mesh": 0.0, "parting_Mo1–P15_Å": 3.4, "bonded": "Mo to 2 Mo and 2 Si"}, "after": {"eV_against_the_top_on_the_structures_mesh": -0.26, "parting_Mo1–P15_Å": 5.23, "bonded": "Mo to 2 Mo and 2 Si"}}, "at_the_top": {"bonds_to_the_slab_Å": {"Mo1–Si(s)": [2.62, 2.69], "Mo1–Mo(s)": [2.77, 2.86]}, "own_bonds_Å": {"Mo1–P3": 2.31, "F2–P3": 1.59, "P3–F4": 1.59, "P3–F5": 1.62, "Mo1–P7": 2.35, "F6–P7": 1.58, "P7–F8": 1.59, "P7–F9": 1.59, "Mo1–P11": 2.36, "F10–P11": 1.59, "P11–F12": 1.58, "P11–F13": 1.58, "F14–P15": 1.59, "P15–F16": 1.6, "P15–F17": 1.59}, "bader_charge_e": -0.33, "bader_charges_e": {"Mo1": 0.44, "F2": -0.79, "P3": 2.11, "F4": -0.8, "F5": -0.82, "F6": -0.8, "P7": 2.19, "F8": -0.79, "F9": -0.81, "F10": -0.8, "P11": 2.18, "F12": -0.8, "F13": -0.79, "F14": -0.79, "P15": 2.33, "F16": -0.81, "F17": -0.78}, "work_function_eV": {"clean": 4.7, "with_it": 5.17}, "d_band_centre_of_the_bonded_atoms_when_clean_eV": -0.28, "largest_move_of_a_slab_atom_Å": 0.08, "wavenumbers_cm-1": "68i 21 30 34 41 44 49 51 59 64 70 75 79 88 96 104 107 119 176 180 191 197 200 219 259 286 290 314 327 336 346 353 354 366 374 443 472 477 487 683 756 768 769 774 783 787 791 799 809 811 839", "structure_Å": "Mo1 0.00 0.00 1.74; F2 -1.16 2.00 4.18; P3 -0.65 2.01 2.68; F4 0.33 3.25 2.89; F5 -1.92 2.87 2.13; F6 -3.19 -0.06 3.09; P7 -1.81 -0.83 2.99; F8 -1.63 -1.13 4.54; F9 -2.42 -2.26 2.63; F10 3.04 -0.73 3.28; P11 1.86 0.33 3.15; F12 2.77 1.59 2.85; F13 1.67 0.60 4.70; F14 0.24 -4.48 3.32; P15 0.79 -3.00 3.13; F16 2.21 -3.36 2.49; F17 1.29 -2.78 4.62; Mo(s) -0.60 -1.51 -0.61; Mo(s) 0.48 1.50 -0.54; Si(s) -2.01 0.55 0.03; Si(s) 1.91 -0.60 0.05"}}, "notes": ["Whatever has over nine atoms other than H is in a wider cell than the rest. Each energy is taken against its own cell's clean slab."], "run_times": ["a search for a fragment's poses with the learned potential PET-MAD (125 atoms): 870 s on 16 vCPUs (AMD EPYC).", "a search for a step's saddles with the learned potential PET-MAD (125 atoms): 1,751 s on 16 vCPUs (AMD EPYC).", "rev-vdW-DF2 search for a saddle and its ends in our DFT code, with the learned potential PET-MAD choosing the steps, 2 runs (125 atoms): 1,233 to 1,331 s each on 16 vCPUs (AMD EPYC).", "rev-vdW-DF2 relaxation of a slab in our DFT code (108 atoms): 55 s on 16 vCPUs (AMD EPYC).", "rev-vdW-DF2 single point on a slab in our DFT code, with a search for lower electronic states, 3 runs (108 to 125 atoms): 33 to 347 s each on 16 vCPUs (AMD EPYC).", "r²SCAN+rVV10 single point on a slab in our DFT code, with a search for lower electronic states, 2 runs (108 to 125 atoms): 122 to 331 s each on 16 vCPUs (AMD EPYC).", "optB88-vdW single point on a slab in our DFT code, with a search for lower electronic states, 2 runs (108 to 125 atoms): 48 to 81 s each on 16 vCPUs (AMD EPYC).", "RPBE single point on a slab in our DFT code, with a search for lower electronic states, 2 runs (108 to 125 atoms): 31 to 66 s each on 16 vCPUs (AMD EPYC).", "searches for saddles and their ends with a learned potential, and not DFT (125 atoms): 34 s on one shared H100.", "rev-vdW-DF2 force constants of an adsorbate by finite differences in our DFT code, 3 runs (125 atoms): 1,459 to 2,051 s each on 16 vCPUs (AMD EPYC, Intel Xeon)."]}